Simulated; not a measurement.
{"formula": "SrBi3", "space_group": "Pm-3m", "property": "vacancy", "of": {"defect": "Bi vacancy", "charge": 0}, "method": {"name": "r²SCAN+rVV10 supercell, relaxed in a fixed cell", "program": "dft", "known_error": "In 25 pure metals the vacancy's energy was 0.3 eV from the measured one on average and up to 1.1 eV off; no alloy or metallic compound was checked, and of magnetic compounds only two oxides, whose O vacancies were 0.3 and 0.9 eV too high."}, "notes": ["It is in a supercell of 48 atoms that repeats every 12.3 Å.", "Its cell was run without spin, so no moment was looked for.", "The values leave out spin–orbit coupling."], "caution": "Some of these results are doubtful; see the notes after them.", "structure": {"cell": {"a": 5.019}, "sites": [["Sr", "1a", 0, 0, 0], ["Bi", "3c", 0, 0.5, 0.5]], "relaxed_in": "r²SCAN+rVV10", "starting_structure": "a calculated one from the Materials Project"}, "values": {"formation_energy_with_its_atom_put_in_its_element_eV": 0.55, "the_same_with_no_atom_moved_eV": 0.67, "element_as": "rhombohedral Bi (space group R-3m)", "change_of_net_moment_muB": null}, "ground_state": {"method": "r²SCAN+rVV10", "program": "dft", "energy_above_hull_meV_per_atom": 35, "magnetic_order": "none"}, "notes_on_the_results": {"notes": ["Relaxing moves the nearest atoms: 4 Sr by 0.11 Å inwards; 8 Bi by up to 0.11 Å inwards.", "A learned potential (PET-OMat) gave DFT its first guess, and found no other low minimum by pushing the atoms around this vacancy.", "The crystal lies above a mixture that has elemental Bi, so Bi's chemical potential in it may be above the element's, which would raise the energy by as much."]}, "run_times": {"this_property": ["The learned potential PET-OMat, relaxations of a supercell with a vacancy (47 atoms, 1 defect position): 26 s on 16 vCPUs (AMD EPYC).", "r²SCAN+rVV10 relaxation in a fixed cell, 2 runs (18 k-points, 4 steps): 44 s (47 atoms) and 50 s (48 atoms) on 16 vCPUs (AMD EPYC).", "r²SCAN+rVV10 single point, 2 runs (4 atoms): 8 s (216 k-points) and 17 s (1,152 k-points) on 4 vCPUs (AMD EPYC).", "r²SCAN+rVV10 single point, 2 runs (47 atoms): 34 s (18 k-points) and 3.2 min (96 k-points) on 16 vCPUs (AMD EPYC).", "Together these used 94 vCPU-minutes.", "Its runs, timed or not, include those on the perfect crystal, but not any shared ones behind its element's energy."]}}